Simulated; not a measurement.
{"material": "SrZrO₃/LaScO₃ on SrZrO₃(001)", "family": "junctions of perovskite oxides", "design": {"substrate": "SrZrO3", "face": "001", "first": "SrZrO3", "second": "LaScO3"}, "junction": "SrZrO₃/LaScO₃ on SrZrO₃(001)", "structure": "perovskite", "substrate": "SrZrO₃", "face": "(001)", "method": {"program": "dft", "version": "0.2.0 for most permittivities and relaxations of superlattices", "settings": "PAW at 520 eV. Each layer is relaxed in r²SCAN as a strained bulk crystal. Its band edges are those of a dielectric-dependent hybrid, which is PBE0 with its share of exact exchange set once to the inverse of the layer's electronic permittivity in r²SCAN. r²SCAN adds the shifts from a finer k-mesh and from spin–orbit coupling. The potentials at the atoms of an r²SCAN superlattice line up the two layers, whose middles are held while the interfaces relax, and the barriers are the mean of its two interfaces'."}, "check_against_measurements": {"summary": "The barrier for holes was compared with five measured junctions (Schafranek et al., 2011; Treske et al., 2015; Baniecki et al., 2017; Kim et al., 2019; Hoffmann et al., 2026), which are too few for a verdict. Two of the five are photoemission values that their authors think 0.3 and 0.4 eV too small, and two more junctions were left out since laboratories disagree. Its mean error was 0.58 eV in a value, more than the measured values' mean size of 0.34 eV, and 0.43 eV in a change between two junctions, which beats predicting no change (0.73 eV) only through one of the five. Two barriers calculated as 1.1 eV were measured as 0.16 and 0.30 eV, and one calculated as −0.54 eV as 0.15 eV. HSE06, which hadn't been chosen beforehand, did better on the same five, with 0.37 eV in a value and 0.16 eV in a change. The barrier for electrons did worse than predicting no change, with a mean error of 1.2 eV on six junctions, whose values were derived from valence offsets and gaps, or from tunnelling fits that their authors call underestimates (Kim et al., 2017 and 2019; Cho et al., 2021). Alloys and the gaps are unchecked.", "properties": {"barrier for holes": {"bar": "missed, with too few cases, an error in a change of 0.43 eV, against a bar of 0.35 and 0.73 for predicting no change, and an error in a value of 0.58 eV, against a bar of 0.17", "least_change_taken_as_resolved": "0.75 eV"}}, "failed": {"barrier for electrons": "an error in a change of 0.83 eV, against a bar of 0.13 and 0.27 for predicting no change"}}, "warnings": "An alloy is one small ordered cell, the interfaces are undoped, and the atoms don't vibrate. Whether a layer could be grown, or would relax its strain, separate or take another structure, is untested. Each bulk layer keeps a centre of inversion, so a ferroelectric is calculated unpolarised. The superlattice's free planes can polarise. In five junctions with a titanate, barring their moves in the plane changed the r²SCAN line-up by up to 0.05 eV. Relaxed in the DFT code's r²SCAN, eleven alloys' lattice constants lay from 0.1% below to 0.8% above the interpolated ones, so an alloy's strains can be out by that much. Two B cations in equal amounts are in rock-salt order, whose gap may be far from a random alloy's. The layers share an AO plane at one interface and a BO₂ plane at the other, and the barriers are the mean of the two. Those planes leave no charge even where the cations' valences differ, so any electron gas is left out.", "definitions": "The barrier for electrons is the second layer's conduction edge less the first's, and that for holes is the first's valence edge less the second's. Of the four methods, the last is the result, and the only one that the check against measurements speaks of. The substrate only sets the lattice in the plane. Strain is positive under tension, against a lattice that in an alloy is interpolated linearly between calculated ones.", "barriers_from_the_first_layer_into_the_second_eV": {"r²SCAN": {"electrons": 0.449, "holes": -0.356}, "HSE06": {"electrons": 0.804, "holes": -0.399}, "dielectric-dependent hybrid": {"electrons": 0.696, "holes": -0.524}, "that hybrid with spin–orbit coupling": {"electrons": 0.71, "holes": -0.545}}, "calculated_alignment": "staggered (type II)", "layers": [{"material": "SrZrO₃", "is_an_ordered_model_of_an_alloy": false, "strains_along_the_cell_vectors_in_the_plane_percent": [0.0, 0.0], "principal_strains_in_the_plane_percent": [0.0, 0.0], "strain_along_the_growth_percent": -0.1, "mean_bonds_A": {"Zr–O": 2.1}, "mean_B_O_B_angles_degrees": {"in the plane": 156.2, "across the plane": 155.5}, "electronic_permittivity_r2scan": 4.25, "share_of_exact_exchange": 0.236, "orbitals_of_the_edges_r2scan": {"valence": {"O 2p": 0.979, "Sr 5s": 0.009}, "conduction": {"O 2p": 0.024, "Zr 4d": 0.976}}, "gap_eV": {"r²SCAN": 4.283, "HSE06": 5.302, "dielectric-dependent hybrid": 5.932, "that hybrid with spin–orbit coupling": 5.925}, "structure_before_relaxing_A": {"symbols": ["O", "O", "O", "O", "O", "O", "O", "O", "O", "O", "O", "O", "Zr", "Zr", "Zr", "Zr", "Sr", "Sr", "Sr", "Sr"], "cell": [[5.812, 0.0, 0.0], [0.0, 5.812, 0.0], [0.0, 0.0, 8.22]], "positions": [[1.3077, 1.5983, -0.205485], [4.2137, 1.3077, 0.205485], [1.5983, 4.5043, -0.205485], [4.5043, 4.2137, 0.205485], [0.290621, 0.0, 2.055], [2.615379, 2.906, 2.055], [1.3077, 1.5983, 4.315485], [4.2137, 1.3077, 3.904515], [1.5983, 4.5043, 4.315485], [4.5043, 4.2137, 3.904515], [-0.290621, 0.0, 6.165], [3.196621, 2.906, 6.165], [0.0, 0.0, 0.0], [2.906, 2.906, 0.0], [0.0, 0.0, 4.11], [2.906, 2.906, 4.11], [2.906, 0.0, 2.055], [0.0, 2.906, 2.055], [2.906, 0.0, 6.165], [0.0, 2.906, 6.165]]}, "structure_after_relaxing_A": {"symbols": ["O", "O", "O", "O", "O", "O", "O", "O", "O", "O", "O", "O", "Zr", "Zr", "Zr", "Zr", "Sr", "Sr", "Sr", "Sr"], "cell": [[5.812, 0.0, 0.0], [0.0, 5.812, 0.0], [0.0, 0.0, 8.211578]], "positions": [[1.249176, 1.657868, 7.889033], [4.155176, 1.248132, 0.322545], [1.656824, 4.563868, 7.889033], [4.562824, 4.154132, 0.322545], [0.433001, 0.10454, 2.052894], [2.472999, 3.01054, 2.052894], [1.249176, 1.657868, 4.428333], [4.155176, 1.248132, 3.783244], [1.656824, 4.563868, 4.428333], [4.562824, 4.154132, 3.783244], [5.378999, -0.10454, 6.158683], [3.339001, 2.80146, 6.158683], [0.0, 0.0, 0.0], [2.906, 2.906, 0.0], [0.0, 0.0, 4.105789], [2.906, 2.906, 4.105789], [2.941757, -0.168638, 2.052894], [-0.035757, 2.737362, 2.052894], [2.870243, 0.168638, 6.158683], [0.035757, 3.074638, 6.158683]]}}, {"material": "LaScO₃", "is_an_ordered_model_of_an_alloy": false, "strains_along_the_cell_vectors_in_the_plane_percent": [1.38, 1.38], "principal_strains_in_the_plane_percent": [1.38, 1.38], "strain_along_the_growth_percent": -1.19, "mean_bonds_A": {"Sc–O": 2.118}, "mean_B_O_B_angles_degrees": {"in the plane": 149.7, "across the plane": 145.8}, "electronic_permittivity_r2scan": 4.63, "share_of_exact_exchange": 0.216, "orbitals_of_the_edges_r2scan": {"valence": {"O 2p": 0.976, "La 5p": 0.006, "La 5d": 0.01}, "conduction": {"O 2p": 0.02, "Sc 3d": 0.629, "La 5d": 0.095, "La 4f": 0.255}}, "gap_eV": {"r²SCAN": 4.376, "HSE06": 5.706, "dielectric-dependent hybrid": 6.104, "that hybrid with spin–orbit coupling": 6.09}, "structure_before_relaxing_A": {"symbols": ["O", "O", "O", "O", "O", "O", "O", "O", "O", "O", "O", "O", "Sc", "Sc", "Sc", "Sc", "La", "La", "La", "La"], "cell": [[5.812, 0.0, 0.0], [0.0, 5.812, 0.0], [0.0, 0.0, 8.040702]], "positions": [[1.3077, 1.5983, -0.201035], [4.2137, 1.3077, 0.201035], [1.5983, 4.5043, -0.201035], [4.5043, 4.2137, 0.201035], [0.290575, 0.0, 2.010176], [2.615425, 2.906, 2.010176], [1.3077, 1.5983, 4.221386], [4.2137, 1.3077, 3.819317], [1.5983, 4.5043, 4.221386], [4.5043, 4.2137, 3.819317], [-0.290575, 0.0, 6.030527], [3.196575, 2.906, 6.030527], [0.0, 0.0, 0.0], [2.906, 2.906, 0.0], [0.0, 0.0, 4.020351], [2.906, 2.906, 4.020351], [2.906, 0.0, 2.010176], [0.0, 2.906, 2.010176], [2.906, 0.0, 6.030527], [0.0, 2.906, 6.030527]]}, "structure_after_relaxing_A": {"symbols": ["O", "O", "O", "O", "O", "O", "O", "O", "O", "O", "O", "O", "Sc", "Sc", "Sc", "Sc", "La", "La", "La", "La"], "cell": [[5.812, 0.0, 0.0], [0.0, 5.812, 0.0], [0.0, 0.0, 8.010681]], "positions": [[1.198196, 1.717703, 7.592056], [4.104196, 1.188297, 0.418624], [1.707804, 4.623703, 7.592056], [4.613804, 4.094297, 0.418624], [0.584795, 0.195125, 2.00267], [2.321205, 3.101125, 2.00267], [1.198196, 1.717703, 4.423965], [4.104196, 1.188297, 3.586716], [1.707804, 4.623703, 4.423965], [4.613804, 4.094297, 3.586716], [5.227205, -0.195125, 6.00801], [3.490795, 2.710875, 6.00801], [0.0, -0.0, -0.0], [2.906, 2.906, -0.0], [0.0, -0.0, 4.00534], [2.906, 2.906, 4.00534], [2.954974, -0.242173, 2.00267], [-0.048974, 2.663827, 2.00267], [2.857026, 0.242173, 6.00801], [0.048974, 3.148173, 6.00801]]}}], "superlattice": {"thicknesses_A": {"LaScO₃": 22.0, "SrZrO₃": 26.7}, "atoms_held": [1, 3, 6, 8, 11, 14, 17, 20, 23, 26, 29, 31, 34, 36, 39, 42, 45, 48, 51, 53, 56, 59, 63, 66, 70, 73, 76, 79, 82, 85, 89, 92, 95, 98, 102, 105, 108, 111, 115, 118], "structure_before_relaxing_A": {"symbols": ["O", "O", "O", "O", "O", "O", "O", "O", "O", "O", "O", "O", "O", "O", "O", "O", "O", "O", "O", "O", "O", "O", "O", "O", "O", "O", "O", "O", "O", "O", "O", "O", "O", "Sc", "Sc", "Sc", "Sc", "Sc", "Sc", "Sc", "Sc", "Sc", "Sc", "Sc", "La", "La", "La", "La", "La", "La", "La", "La", "La", "La", "La", "O", "O", "O", "O", "O", "O", "O", "O", "O", "O", "O", "O", "O", "O", "O", "O", "O", "O", "O", "O", "O", "O", "O", "O", "O", "O", "O", "O", "O", "O", "O", "O", "O", "O", "O", "O", "O", "O", "O", "Zr", "Zr", "Zr", "Zr", "Zr", "Zr", "Zr", "Zr", "Zr", "Zr", "Zr", "Zr", "Zr", "Sr", "Sr", "Sr", "Sr", "Sr", "Sr", "Sr", "Sr", "Sr", "Sr", "Sr", "Sr", "Sr"], "cell": [[5.812, 0.0, 0.0], [0.0, 5.812, 0.0], [0.0, 0.0, 48.717001]], "positions": [[1.198196, 1.717703, 48.298377], [1.198196, 1.717703, 7.592056], [1.198196, 1.717703, 15.602737], [4.104196, 1.188297, 8.429305], [4.104196, 1.188297, 16.439986], [1.707804, 4.623703, 48.298377], [1.707804, 4.623703, 7.592056], [1.707804, 4.623703, 15.602737], [4.613804, 4.094297, 8.429305], [4.613804, 4.094297, 16.439986], [0.584795, 0.195125, 2.00267], [0.584795, 0.195125, 10.013351], [0.584795, 0.195125, 18.024032], [2.321205, 3.101125, 2.00267], [2.321205, 3.101125, 10.013351], [2.321205, 3.101125, 18.024032], [1.198196, 1.717703, 4.423965], [1.198196, 1.717703, 12.434646], [1.198196, 1.717703, 20.445327], [4.104196, 1.188297, 3.586716], [4.104196, 1.188297, 11.597397], [4.104196, 1.188297, 19.608078], [1.707804, 4.623703, 4.423965], [1.707804, 4.623703, 12.434646], [1.707804, 4.623703, 20.445327], [4.613804, 4.094297, 3.586716], [4.613804, 4.094297, 11.597397], [4.613804, 4.094297, 19.608078], [5.227205, 5.616875, 6.00801], [5.227205, 5.616875, 14.018691], [3.490795, 2.710875, 6.00801], [3.490795, 2.710875, 14.018691], [3.490795, 2.710875, 22.029372], [0.0, 0.0, 0.0], [0.0, 0.0, 8.010681], [0.0, 0.0, 16.021362], [2.906, 2.906, 8.010681], [2.906, 2.906, 16.021362], [0.0, 0.0, 4.00534], [0.0, 0.0, 12.016021], [0.0, 0.0, 20.026702], [2.906, 2.906, 4.00534], [2.906, 2.906, 12.016021], [2.906, 2.906, 20.026702], [2.954974, 5.569827, 2.00267], [2.954974, 5.569827, 10.013351], [2.954974, 5.569827, 18.024032], [5.763026, 2.663827, 2.00267], [5.763026, 2.663827, 10.013351], [5.763026, 2.663827, 18.024032], [2.857026, 0.242173, 6.00801], [2.857026, 0.242173, 14.018691], [0.048974, 3.148173, 6.00801], [0.048974, 3.148173, 14.018691], [0.048974, 3.148173, 22.029372], [1.249176, 1.657868, 23.759723], [1.249176, 1.657868, 31.971301], [1.249176, 1.657868, 40.182879], [4.155176, 1.248132, 24.404813], [4.155176, 1.248132, 32.616391], [4.155176, 1.248132, 40.827969], [4.155176, 1.248132, 0.322545], [1.656824, 4.563868, 23.759723], [1.656824, 4.563868, 31.971301], [1.656824, 4.563868, 40.182879], [4.562824, 4.154132, 24.404813], [4.562824, 4.154132, 32.616391], [4.562824, 4.154132, 40.827969], [4.562824, 4.154132, 0.322545], [0.433001, 0.10454, 26.135162], [0.433001, 0.10454, 34.34674], [0.433001, 0.10454, 42.558318], [2.472999, 3.01054, 26.135162], [2.472999, 3.01054, 34.34674], [2.472999, 3.01054, 42.558318], [1.249176, 1.657868, 28.510601], [1.249176, 1.657868, 36.722179], [1.249176, 1.657868, 44.933757], [4.155176, 1.248132, 27.865512], [4.155176, 1.248132, 36.07709], [4.155176, 1.248132, 44.288668], [1.656824, 4.563868, 28.510601], [1.656824, 4.563868, 36.722179], [1.656824, 4.563868, 44.933757], [4.562824, 4.154132, 27.865512], [4.562824, 4.154132, 36.07709], [4.562824, 4.154132, 44.288668], [5.378999, 5.70746, 22.029373], [5.378999, 5.70746, 30.240951], [5.378999, 5.70746, 38.452529], [5.378999, 5.70746, 46.664107], [3.339001, 2.80146, 30.240951], [3.339001, 2.80146, 38.452529], [3.339001, 2.80146, 46.664107], [0.0, 0.0, 24.082268], [0.0, 0.0, 32.293846], [0.0, 0.0, 40.505424], [2.906, 2.906, 24.082268], [2.906, 2.906, 32.293846], [2.906, 2.906, 40.505424], [2.906, 2.906, 0.0], [0.0, 0.0, 28.188057], [0.0, 0.0, 36.399635], [0.0, 0.0, 44.611213], [2.906, 2.906, 28.188057], [2.906, 2.906, 36.399635], [2.906, 2.906, 44.611213], [2.941757, 5.643362, 26.135162], [2.941757, 5.643362, 34.34674], [2.941757, 5.643362, 42.558318], [5.776243, 2.737362, 26.135162], [5.776243, 2.737362, 34.34674], [5.776243, 2.737362, 42.558318], [2.870243, 0.168638, 22.029373], [2.870243, 0.168638, 30.240951], [2.870243, 0.168638, 38.452529], [2.870243, 0.168638, 46.664107], [0.035757, 3.074638, 30.240951], [0.035757, 3.074638, 38.452529], [0.035757, 3.074638, 46.664107]]}, "structure_after_relaxing_A": {"symbols": ["O", "O", "O", "O", "O", "O", "O", "O", "O", "O", "O", "O", "O", "O", "O", "O", "O", "O", "O", "O", "O", "O", "O", "O", "O", "O", "O", "O", "O", "O", "O", "O", "O", "Sc", "Sc", "Sc", "Sc", "Sc", "Sc", "Sc", "Sc", "Sc", "Sc", "Sc", "La", "La", "La", "La", "La", "La", "La", "La", "La", "La", "La", "O", "O", "O", "O", "O", "O", "O", "O", "O", "O", "O", "O", "O", "O", "O", "O", "O", "O", "O", "O", "O", "O", "O", "O", "O", "O", "O", "O", "O", "O", "O", "O", "O", "O", "O", "O", "O", "O", "O", "Zr", "Zr", "Zr", "Zr", "Zr", "Zr", "Zr", "Zr", "Zr", "Zr", "Zr", "Zr", "Zr", "Sr", "Sr", "Sr", "Sr", "Sr", "Sr", "Sr", "Sr", "Sr", "Sr", "Sr", "Sr", "Sr"], "cell": [[5.812, 0.0, 0.0], [0.0, 5.812, 0.0], [0.0, 0.0, 48.717001]], "positions": [[1.202879, 1.708064, 48.411652], [1.198196, 1.717703, 7.592056], [1.19418, 1.721006, 15.596849], [4.104196, 1.188297, 8.429305], [4.099197, 1.185675, 16.43722], [1.715873, 4.601609, 48.406815], [1.707804, 4.623703, 7.592056], [1.708424, 4.627188, 15.60296], [4.613804, 4.094297, 8.429305], [4.611571, 4.097785, 16.446341], [0.564317, 0.177545, 2.007537], [0.584795, 0.195125, 10.013351], [0.583347, 0.199821, 18.018996], [2.337079, 3.069983, 2.007275], [2.321205, 3.101125, 10.013351], [2.327737, 3.088799, 18.015376], [1.19419, 1.713239, 4.41864], [1.198196, 1.717703, 12.434646], [1.157599, 1.736032, 20.407329], [4.098833, 1.18075, 3.588059], [4.104196, 1.188297, 11.597397], [4.111514, 1.208701, 19.602545], [1.712303, 4.619584, 4.414566], [1.707804, 4.623703, 12.434646], [1.62326, 4.54948, 20.39453], [4.612361, 4.080075, 3.590996], [4.613804, 4.094297, 11.597397], [4.584053, 4.106462, 19.643491], [5.225146, 5.609237, 6.007754], [5.227205, 5.616875, 14.018691], [3.490812, 2.70503, 6.009717], [3.490795, 2.710875, 14.018691], [3.454236, 2.79225, 22.070167], [0.018282, -0.022124, -0.042671], [0.0, 0.0, 8.010681], [-0.001473, 0.004896, 16.021848], [2.906, 2.906, 8.010681], [2.904371, 2.906842, 16.021528], [-0.008251, -0.012435, 4.001998], [0.0, 0.0, 12.016021], [0.003236, 0.005385, 20.017471], [2.911273, 2.902254, 4.019166], [2.906, 2.906, 12.016021], [2.875062, 2.897788, 20.01803], [2.932196, 5.581614, 2.002572], [2.954974, 5.569827, 10.013351], [2.953549, 5.574674, 18.030065], [5.757345, 2.641951, 2.000219], [5.763026, 2.663827, 10.013351], [5.757165, 2.674455, 18.03631], [2.855157, 0.237303, 6.010551], [2.857026, 0.242173, 14.018691], [0.049607, 3.14329, 6.00942], [0.048974, 3.148173, 14.018691], [0.038739, 3.153332, 21.938851], [1.199018, 1.709479, 23.687713], [1.249176, 1.657868, 31.971301], [1.248739, 1.652781, 40.177416], [4.133954, 1.246293, 24.443432], [4.155176, 1.248132, 32.616391], [4.152951, 1.244151, 40.826025], [4.128083, 1.236397, 0.431952], [1.623968, 4.548936, 23.714456], [1.656824, 4.563868, 31.971301], [1.655434, 4.559127, 40.178729], [4.558966, 4.155051, 24.430094], [4.562824, 4.154132, 32.616391], [4.55941, 4.148949, 40.827135], [4.559132, 4.119319, 0.427644], [0.451648, 0.123944, 26.130771], [0.433001, 0.10454, 34.34674], [0.429613, 0.097412, 42.557899], [2.460214, 3.0161, 26.1321], [2.472999, 3.01054, 34.34674], [2.465496, 2.999299, 42.552553], [1.252005, 1.66002, 28.516171], [1.249176, 1.657868, 36.722179], [1.244906, 1.650963, 44.934343], [4.159991, 1.256056, 27.862586], [4.155176, 1.248132, 36.07709], [4.14786, 1.239026, 44.279558], [1.656536, 4.5667, 28.509121], [1.656824, 4.563868, 36.722179], [1.654688, 4.549941, 44.928968], [4.557997, 4.164156, 27.858701], [4.562824, 4.154132, 36.07709], [4.553326, 4.143036, 44.279058], [5.331996, 5.634262, 22.071506], [5.380532, 5.709714, 30.23765], [5.378999, 5.70746, 38.452529], [5.362651, 5.673246, 46.656831], [3.339507, 2.805221, 30.238326], [3.339001, 2.80146, 38.452529], [3.351577, 2.775932, 46.658763], [-0.024754, 0.022011, 24.07666], [0.0, 0.0, 32.293846], [-0.000347, -0.003361, 40.511964], [2.91227, 2.915603, 24.075798], [2.906, 2.906, 32.293846], [2.904275, 2.902606, 40.500853], [2.871876, 2.889739, -0.049792], [0.003534, 0.002094, 28.186008], [0.0, 0.0, 36.399635], [-0.010506, -0.007892, 44.630787], [2.903774, 2.904672, 28.187118], [2.906, 2.906, 36.399635], [2.901491, 2.894669, 44.59124], [2.942702, 5.635177, 26.158144], [2.941757, 5.643362, 34.34674], [2.936446, 5.635824, 42.55442], [5.770861, 2.740429, 26.144107], [5.776243, 2.737362, 34.34674], [5.770424, 2.727411, 42.55767], [2.850411, 0.192105, 21.968002], [2.87104, 0.169102, 30.245607], [2.870243, 0.168638, 38.452529], [2.868618, 0.154734, 46.644546], [0.035937, 3.076347, 30.245559], [0.035757, 3.074638, 38.452529], [0.035452, 3.0866, 46.652774]]}}, "run_times": ["r²SCAN relaxation of a strained layer in the DFT code, 4 runs (20 atoms): 33 to 67 s each on 16 vCPUs (AMD EPYC).", "r²SCAN bands and permittivity of a strained layer in the DFT code, 2 runs (20 atoms): 98 to 111 s each on 16 vCPUs (Intel Xeon).", "r²SCAN, HSE06, dielectric-dependent hybrid and spin–orbit levels of a strained layer in the DFT code, 2 runs (20 atoms): 187 to 235 s each on 16 vCPUs (AMD EPYC, Intel Xeon).", "r²SCAN relaxation of the superlattice (120 atoms): 150 s on 16 vCPUs (AMD EPYC)."]}